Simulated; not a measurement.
{"formula": "Y2InAl", "space_group": "Amm2", "property": "plasma frequency and Fermi velocity", "method": {"name": "r²SCAN", "program": "The DFT code and BoltzTraP2 26.3.1", "known_error": "In our tests on 28 metals, its plasma frequencies missed the measured ones by 13% in the median and were mostly too high, most of all in the magnets Fe and FeSn, at 1.7 and 2.6 times the measured."}, "notes": ["BoltzTraP2 interpolated the bands from 335 irreducible k-points. The sums over the Fermi surface are at 300 K, without spin–orbit coupling. The plasma frequency is Drude's, unscreened. All electrons are taken to have one mean free path λ, which isn't calculated. Correlations that make electrons heavier are left out.", "These are the figures of the magnetic order that is given, and can change much with that order."], "caution": "The crystal's structure or ground state is in some doubt; see the notes after the results.", "values": {"plasma_frequency_eV": 3.15, "rms_fermi_velocity_1e5_m_per_s": 4.06, "resistivity_times_mean_free_path_1e-16_ohm_m2": 21.2, "lowest_plasma_frequency_eV": 2.59, "highest_plasma_frequency_eV": 3.56, "resistivity_times_mean_free_path_along_best_axis_1e-16_ohm_m2": 16.3, "resistivity_times_mean_free_path_along_worst_axis_1e-16_ohm_m2": 30.8, "spin_polarisation_of_current_percent": 38}, "structure": {"cell": {"a": 4.272, "b": 4.467, "c": 11.284}, "sites": [["Y", "2a", 0, 0, 0], ["Y", "2b", 0.5, 0, 0.279], ["In", "2a", 0, 0, 0.7154], ["Al", "2b", 0.5, 0, 0.5609]], "relaxed_in": "r²SCAN", "starting_structure": "a calculated one from the Alexandria database"}, "ground_state": {"method": "r²SCAN", "program": "dft", "energy_above_hull_meV_per_atom": 52, "magnetic_order": "ferromagnetic"}, "notes_on_the_results": {"notes": ["The plasma frequency is 3.56 eV along a, 3.21 along b and 2.59 along c, with a root mean square of 3.15.", "The resistivity times λ is 16.3 × 10⁻¹⁶ Ω m² along a, 20.9 along b and 30.8 along c, with a harmonic mean of 21.2.", "The mean plasma frequency is 2.61 eV for the majority spin and 1.75 eV for the minority spin, which add in squares. In these sums the two spins have 0.43 and 0.19 states per eV and atom, with root-mean-square velocities of 4.05 and 4.07 × 10⁵ m/s. With one relaxation time, the current's spin polarisation is 38%, in favour of the majority spin.", "The remaining notes are on the crystal's structure and ground state.", "DFT often gives a metal weak moments that the real one lacks, so this one's may not be real."]}, "run_times": {"this_property": ["r²SCAN single point with band energies, 3 runs (4 atoms, 1,944 k-points, spin-polarised): from 28 s (bands at 320 k-points) to 38 s (bands at 132 k-points) on 16 vCPUs (Intel Xeon), summing to 96 s.", "BoltzTraP2, band interpolation and Boltzmann transport, 2 runs (4 atoms, 10 bands): 5 s (132 irreducible k-points) and 5 s (335 irreducible k-points) on 4 vCPUs (AMD EPYC).", "Together these used 26 vCPU-minutes."]}}